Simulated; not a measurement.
{"material": "amorphous SiO₂/largely crystalline HfO₂ with an oxide layer of 75% Yb and 25% Ta", "family": "dipole layers between amorphous silica and largely crystalline hafnia", "design": {"dopant": "Yb", "codopant": "Ta", "share": 25}, "added_cations_1e14_per_cm2": {"Ta": 1.81, "Yb": 5.44}, "method": "Learned potentials made this structure. NEP89 quenched the two films, and PET-MAD relaxed them, and then, with every mass set to 25 u, melted the middle of the stack at 5000 K, held it at 3200 K for 4.5 ps, cooled it to 1400 K in 9 ps and then to 100 K, and relaxed it. r²SCAN in VASP at 420 eV (PAW, Γ point, dipole correction) then relaxed it for up to 12 steps, towards 0.12 eV/Å. Atoms tagged 0 stayed where the potentials put them, and those tagged 2 moved as one body. A threshold shift is the vacuum step of a blank, which is the same stack with a layer of HfO₂, less this stack's. The learned potential is poor for open 4f shells, so it melted Lu in place of Yb, and only the DFT relaxation tells the two apart. There Yb is trivalent, with its 4f electrons held in the core, so their levels are left out of the gap. Our DFT code has no PAW file of Eu, Gd or Yb with 4f in the core, so VASP calculated these cells. The undoped ones are our DFT code's.", "check_against_measurements": "This method missed its check: for six elements, differences between mean shifts were 0.32 V off, where 0.25 was allowed and predicting no change gives 0.44. That supports a large change's direction, and not its size. The other quantities are unchecked. No measured shift was compared for Yb.", "limits": "There is no silicon channel, gate metal or fixed charge, and the layer was put at the interface by hand. The potentials have no explicit long-range electrostatics. PET-MAD's energies favour large dipoles more than r²SCAN's do, so it probably exaggerates differences between layers. The slab's free faces can set its gap. The melt's height is fixed by an assumed volume for each oxide, which the added thickness mostly repeats.", "note": "This is one small glass. Its step scatters from glass to glass by 0.6 to 1.2 V, depending on the layer, so only the mean of many is a prediction. A state's shares are of its weight inside VASP's PAW spheres, and another division would give other shares.", "zero_of_the_shifts": "The blank only adds HfO₂ to HfO₂, which should shift nothing, yet its vacuum step lies 0.26 ± 0.05 V from that of the stack with no layer, for an unknown cause. So the zero of these shifts is unsure by about that much, and those from the blank were mostly more negative than the measured ones.", "threshold_shift_of_all_cells_V": {"mean": 0.003, "standard_error": 0.075, "cells": 128, "mean_from_the_stack_with_no_layer": 0.268}, "r2SCAN": {"vacuum_step_hafnia_less_silica_eV": -1.216, "slab_gap_eV": 4.069, "highest_filled_state_shares": {"Si": 0.0, "O": 0.83, "Hf": 0.03, "Yb": 0.14, "Ta": 0.0}, "lowest_empty_state_shares": {"Si": 0.0, "O": 0.17, "Hf": 0.79, "Yb": 0.02, "Ta": 0.02}, "threshold_shift_V": 0.365, "largest_force_left_eV_per_angstrom": 0.339, "dopants": {"Ta": {"effective_coordination_number": 4.57, "oxygen_bond_angstrom": 1.933, "share_of_its_oxygens_on_Si": 0.0, "share_of_its_oxygens_on_Hf": 0.8}, "Yb": {"effective_coordination_number": 5.01, "oxygen_bond_angstrom": 2.193, "share_of_its_oxygens_on_Si": 0.29, "share_of_its_oxygens_on_Hf": 0.71}}, "Si_O_Si_bridges": 43, "oxygens_on_one_Si": 10, "O_O_bonds": 0}, "structure_from_the_learned_potentials": {"cell_angstrom": [10.5, 10.5, 29.0], "elements": "Si O Si O O O O O O Si O O O O Si Si O Si O Si O O O O Si O Si Si O O Si O O Si Si Si O O O Si O Si O O O Si Si Si Si O O O O O O O O O O O Si Si O O Si O O Si O O O O O O O Hf Hf O O Hf O O O Hf O O Hf O Hf O O Hf O Hf O O Hf Hf O O Hf O O Hf O O O O Hf Hf Hf O O O O O Hf O Hf O O O O O O O O Hf Hf O O O Hf Hf Hf O O O O O O Hf Hf O Yb O Yb Yb O O Yb O Yb Ta O O O Ta O O O O O O O Yb", "tags": "0001010000110101000111100111100111110110010100100001100100011101111000111121211111212121212121111122121121212222111221222221121112212212122212221111111111111111111111", "positions_angstrom": [[9.522, 5.212, 6.288], [1.116, 10.161, 7.499], [8.882, 2.516, 6.282], [0.483, 8.141, 12.716], [2.77, 6.05, 5.456], [8.738, 1.306, 10.238], [8.828, 3.955, 5.505], [6.67, 3.954, 8.854], [2.35, 8.626, 5.574], [1.227, 9.735, 5.909], [8.492, 5.738, 12.535], [6.239, 6.392, 11.211], [7.623, 1.512, 6.015], [4.294, 8.443, 9.79], [9.323, 7.994, 6.228], [3.362, 4.462, 9.041], [2.025, 3.406, 5.194], [4.542, 7.228, 8.739], [2.175, 1.933, 7.244], [9.748, 2.091, 13.27], [6.924, 10.02, 10.319], [0.63, 1.746, 9.332], [0.078, 2.429, 11.749], [5.944, 7.46, 7.92], [6.15, 8.318, 6.54], [2.274, 9.286, 11.242], [7.741, 6.781, 11.537], [9.837, 7.817, 9.393], [2.908, 0.29, 9.202], [8.635, 5.38, 7.656], [1.447, 2.0, 5.787], [4.462, 0.114, 11.207], [6.161, 2.014, 10.774], [6.458, 8.981, 13.377], [7.902, 4.654, 13.663], [9.914, 2.39, 10.229], [1.71, 0.561, 5.066], [4.265, 3.15, 9.359], [6.386, 0.024, 12.812], [3.375, 7.465, 6.024], [9.518, 6.581, 5.446], [6.029, 0.473, 11.298], [7.717, 8.217, 6.12], [4.253, 5.788, 9.405], [3.365, 7.484, 7.65], [2.111, 4.739, 6.17], [1.495, 7.871, 11.476], [8.258, 4.146, 8.631], [6.875, 0.624, 7.181], [3.033, 4.495, 7.465], [9.944, 7.774, 7.734], [8.385, 7.68, 16.901], [8.526, 3.168, 13.283], [5.924, 9.937, 6.633], [8.842, 2.826, 7.879], [9.546, 9.353, 9.854], [4.935, 7.755, 5.569], [0.576, 4.932, 6.668], [10.242, 9.147, 5.54], [0.773, 7.414, 10.086], [8.338, 10.382, 9.621], [5.784, 2.654, 9.321], [5.98, 1.523, 8.173], [8.654, 6.982, 10.165], [3.488, 9.752, 10.282], [9.24, 3.879, 9.956], [7.659, 8.223, 12.455], [1.67, 0.915, 8.397], [10.326, 1.927, 5.91], [8.086, 10.448, 8.026], [2.085, 4.331, 10.015], [2.596, 6.98, 12.3], [4.066, 3.692, 15.929], [9.533, 2.601, 19.409], [1.456, 4.696, 23.929], [9.346, 9.436, 17.52], [8.461, 6.141, 22.399], [9.032, 8.527, 19.54], [8.012, 0.606, 20.236], [0.473, 8.021, 19.693], [8.443, 5.006, 15.15], [1.315, 3.558, 18.978], [6.704, 2.305, 21.923], [10.101, 4.495, 19.795], [1.449, 2.252, 23.867], [8.502, 5.771, 20.33], [3.204, 3.548, 23.506], [6.439, 2.092, 17.05], [6.706, 3.555, 23.51], [1.135, 6.016, 20.249], [4.959, 9.946, 23.926], [4.337, 7.98, 19.539], [10.203, 7.548, 21.908], [1.098, 6.336, 14.005], [9.361, 1.052, 17.556], [6.157, 5.39, 17.445], [7.175, 9.258, 20.059], [1.213, 0.621, 15.392], [6.709, 10.275, 22.113], [8.462, 9.953, 23.924], [7.772, 1.742, 18.588], [3.209, 5.019, 22.114], [2.71, 7.051, 15.019], [6.73, 5.493, 19.405], [10.205, 10.274, 22.102], [3.569, 4.203, 12.591], [3.204, 2.298, 21.918], [10.078, 7.271, 14.826], [4.959, 0.89, 22.404], [10.209, 8.802, 23.492], [1.456, 0.886, 22.391], [10.198, 2.302, 21.912], [4.354, 8.109, 17.51], [2.794, 5.752, 17.883], [5.157, 9.617, 20.158], [8.457, 2.26, 23.875], [4.959, 6.137, 22.402], [4.171, 3.378, 18.599], [3.21, 8.8, 23.496], [6.719, 7.553, 21.917], [3.212, 7.546, 21.913], [3.211, 10.271, 22.105], [4.953, 4.698, 23.934], [1.473, 1.121, 20.286], [4.84, 5.98, 20.235], [1.458, 7.505, 23.861], [0.378, 7.577, 17.697], [1.91, 3.711, 11.876], [9.514, 6.066, 16.379], [8.468, 7.509, 23.874], [6.708, 5.026, 22.12], [6.436, 7.59, 19.022], [8.457, 0.894, 22.397], [1.458, 6.132, 22.395], [2.41, 7.64, 17.013], [4.952, 2.255, 23.879], [6.933, 3.542, 19.161], [4.964, 7.506, 23.872], [8.458, 4.703, 23.931], [10.208, 5.02, 22.11], [2.345, 9.417, 15.969], [6.714, 8.803, 23.502], [10.204, 3.549, 23.502], [1.46, 9.946, 23.916], [9.315, 9.071, 13.86], [9.337, 0.553, 13.174], [3.004, 4.69, 19.748], [4.828, 5.885, 12.686], [2.411, 8.291, 19.187], [5.039, 8.209, 13.394], [6.406, 8.284, 16.857], [2.275, 0.35, 13.805], [3.044, 8.942, 13.886], [0.567, 1.498, 18.768], [0.735, 4.929, 12.703], [0.852, 5.218, 15.733], [0.376, 2.291, 14.413], [5.377, 3.625, 17.218], [7.298, 9.938, 18.019], [6.312, 4.835, 13.665], [7.128, 9.004, 14.844], [0.426, 9.995, 18.709], [10.13, 9.887, 15.673], [9.499, 5.012, 18.062], [1.588, 1.762, 17.096], [2.151, 3.957, 16.822]]}, "structure_after_r2SCAN": {"cell_angstrom": [10.5, 10.5, 29.0], "elements": "Si O Si O O O O O O Si O O O O Si Si O Si O Si O O O O Si O Si Si O O Si O O Si Si Si O O O Si O Si O O O Si Si Si Si O O O O O O O O O O O Si Si O O Si O O Si O O O O O O O Hf Hf O O Hf O O O Hf O O Hf O Hf O O Hf O Hf O O Hf Hf O O Hf O O Hf O O O O Hf Hf Hf O O O O O Hf O Hf O O O O O O O O Hf Hf O O O Hf Hf Hf O O O O O O Hf Hf O Yb O Yb Yb O O Yb O Yb Ta O O O Ta O O O O O O O Yb", "tags": "0001010000110101000111100111100111110110010100100001100100011101111000111121211111212121212121111122121121212222111221222221121112212212122212221111111111111111111111", "positions_angstrom": [[9.522, 5.212, 6.288], [1.116, 10.161, 7.499], [8.882, 2.516, 6.282], [0.485, 8.21, 12.475], [2.77, 6.05, 5.456], [8.774, 1.355, 10.235], [8.828, 3.955, 5.505], [6.67, 3.954, 8.854], [2.35, 8.626, 5.574], [1.227, 9.735, 5.909], [8.694, 5.927, 12.548], [6.328, 6.484, 11.45], [7.623, 1.512, 6.015], [4.306, 8.482, 9.749], [9.323, 7.994, 6.228], [3.341, 4.46, 9.078], [2.025, 3.406, 5.194], [4.542, 7.228, 8.739], [2.175, 1.933, 7.244], [9.985, 2.35, 13.195], [6.969, 10.064, 10.31], [0.627, 1.737, 9.299], [0.121, 2.634, 11.639], [5.944, 7.46, 7.92], [6.15, 8.318, 6.54], [2.231, 9.474, 11.078], [7.867, 6.909, 11.564], [9.888, 7.849, 9.374], [3.018, 0.385, 9.123], [8.635, 5.38, 7.656], [1.447, 2.0, 5.787], [4.532, 0.028, 11.265], [6.126, 2.051, 10.762], [6.788, 9.154, 13.344], [8.251, 4.933, 13.78], [9.948, 2.456, 10.167], [1.71, 0.561, 5.066], [4.263, 3.148, 9.304], [6.518, 0.179, 12.8], [3.375, 7.465, 6.024], [9.518, 6.581, 5.446], [6.082, 0.517, 11.281], [7.717, 8.217, 6.12], [4.265, 5.791, 9.398], [3.365, 7.484, 7.65], [2.111, 4.739, 6.17], [1.574, 8.005, 11.327], [8.258, 4.146, 8.631], [6.875, 0.624, 7.181], [3.033, 4.495, 7.465], [9.944, 7.774, 7.734], [8.992, 8.208, 16.764], [8.805, 3.424, 13.459], [5.924, 9.937, 6.633], [8.842, 2.826, 7.879], [9.607, 9.397, 9.827], [4.935, 7.755, 5.569], [0.576, 4.932, 6.668], [10.242, 9.147, 5.54], [0.877, 7.455, 9.955], [8.391, 10.422, 9.612], [5.77, 2.669, 9.29], [5.98, 1.523, 8.173], [8.699, 7.032, 10.142], [3.54, 9.824, 10.204], [9.249, 3.932, 9.925], [7.912, 8.411, 12.372], [1.67, 0.915, 8.397], [10.326, 1.927, 5.91], [8.086, 10.448, 8.026], [2.193, 4.276, 10.196], [2.79, 7.298, 12.202], [4.69, 4.546, 15.653], [10.128, 3.201, 19.107], [2.076, 5.411, 23.658], [9.843, 10.017, 17.298], [9.082, 6.856, 22.128], [9.598, 9.219, 19.331], [8.562, 1.337, 19.942], [1.023, 8.615, 19.436], [8.889, 5.449, 15.184], [1.944, 4.15, 18.772], [7.325, 3.02, 21.652], [10.766, 5.04, 19.665], [2.07, 2.967, 23.596], [9.134, 6.413, 20.105], [3.825, 4.263, 23.235], [7.067, 2.831, 16.71], [7.326, 4.27, 23.239], [1.776, 6.629, 20.022], [5.58, 10.661, 23.655], [4.869, 8.678, 19.378], [10.823, 8.263, 21.637], [1.519, 6.609, 13.858], [9.926, 1.649, 17.257], [6.78, 6.223, 17.218], [7.739, 9.978, 19.777], [1.744, 1.024, 15.162], [7.33, 10.99, 21.842], [9.082, 10.668, 23.653], [8.368, 2.415, 18.259], [3.83, 5.734, 21.843], [3.132, 7.467, 14.853], [7.356, 6.18, 19.232], [10.826, 10.989, 21.831], [3.469, 4.592, 13.007], [3.824, 3.013, 21.647], [10.699, 7.718, 14.803], [5.58, 1.604, 22.133], [10.83, 9.516, 23.221], [2.077, 1.601, 22.12], [10.818, 3.017, 21.641], [4.873, 8.682, 17.359], [3.326, 6.351, 17.653], [5.725, 10.31, 19.934], [9.078, 2.975, 23.604], [5.58, 6.852, 22.131], [4.791, 4.083, 18.23], [3.831, 9.515, 23.225], [7.34, 8.268, 21.646], [3.833, 8.261, 21.642], [3.832, 10.986, 21.834], [5.574, 5.413, 23.663], [2.05, 1.735, 20.021], [5.426, 6.643, 19.997], [2.079, 8.22, 23.59], [0.965, 8.106, 17.508], [1.934, 3.823, 12.167], [10.073, 6.545, 16.29], [9.089, 8.224, 23.603], [7.329, 5.74, 21.849], [7.002, 8.241, 18.889], [9.077, 1.608, 22.126], [2.079, 6.847, 22.124], [2.959, 8.186, 16.816], [5.572, 2.97, 23.608], [7.516, 4.263, 18.809], [5.585, 8.22, 23.601], [9.079, 5.418, 23.66], [10.828, 5.734, 21.839], [2.912, 9.92, 15.687], [7.335, 9.518, 23.231], [10.825, 4.264, 23.231], [2.08, 10.661, 23.646], [9.671, 9.325, 13.796], [9.548, 0.829, 13.199], [3.635, 5.312, 19.501], [5.033, 6.033, 13.103], [2.948, 8.934, 19.013], [5.403, 8.341, 13.5], [6.928, 8.51, 16.718], [2.633, 0.708, 13.488], [3.441, 9.292, 13.598], [1.145, 2.075, 18.478], [0.811, 5.24, 12.628], [1.312, 5.532, 15.579], [0.902, 2.675, 13.983], [6.058, 4.4, 16.891], [7.854, 10.533, 17.777], [6.654, 5.044, 13.95], [7.582, 9.265, 14.739], [0.986, 10.588, 18.395], [10.669, 10.336, 15.452], [10.12, 5.599, 17.984], [2.15, 2.317, 16.779], [2.807, 4.494, 16.627]]}, "run_times": ["melt and quench of 2 cells with the learned potential PET-MAD, 64 runs (166 atoms): 2,061 to 5,567 s each on 4 vCPUs (AMD EPYC, Intel Xeon).", "r²SCAN relaxation in VASP, 128 runs (166 atoms): 935 to 7,889 s each on 16 vCPUs (AMD EPYC, Intel Xeon).", "HSE06 single point in VASP, 4 runs (166 atoms): 1,552 to 1,945 s each on 16 vCPUs (AMD EPYC)."]}